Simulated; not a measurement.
{"formula": "Mg14FeVO16", "space_group": "P4/mmm", "property": "altermagnetism and spin splitting", "method": {"name": "r²SCAN+U (U = 2.5 eV on Fe and 1 eV on V)", "program": "dft", "known_error": "Its classing of a given order agreed with a second analysis for all 137 antiferromagnets in our tests, so it is as sure as the calculated order and structure."}, "notes": ["In the calculated order, spins are opposed in all of the Fe–Fe pairs at 4.21 Å and in all of the V–V pairs at 4.21 Å. The real crystal's pattern can be another.", "The remaining notes are on the crystal's structure and ground state.", "In our tests on oxides, the gap in r²SCAN with a U missed measured ones by 0.5 eV on average, and was about as often too wide as too narrow.", "r²SCAN+U can choose the wrong magnetic order, or give one to a crystal that really has none."], "caution": "The crystal's structure or ground state is in some doubt; see the notes after the results.", "structure": {"cell": {"a": 8.462, "c": 4.21}, "sites": [["Mg", "2e", 0, 0.5, 0.5], ["Mg", "4k", 0.2494, 0.2494, 0.5], ["Mg", "4l", 0.2526, 0, 0], ["Mg", "4n", 0.2494, 0.5, 0], ["Fe", "1b", 0, 0, 0.5], ["V", "1d", 0.5, 0.5, 0.5], ["O", "1a", 0, 0, 0], ["O", "1c", 0.5, 0.5, 0], ["O", "2f", 0, 0.5, 0], ["O", "4j", 0.2497, 0.2497, 0], ["O", "4m", 0.2556, 0, 0.5], ["O", "4o", 0.2459, 0.5, 0.5]], "relaxed_in": "r²SCAN+U (U = 2.5 eV on Fe and 1 eV on V)", "starting_structure": "a calculated one from the Materials Project"}, "values": {"is_altermagnet": false, "largest_spin_moment_within_a_sphere_μB": 3.43}, "ground_state": {"method": "r²SCAN+U", "program": "dft", "energy_above_hull_meV_per_atom": 30, "magnetic_order": "antiferromagnetic"}, "notes_on_the_results": {"notes": ["It isn't an altermagnet, since a translation takes one spin's atoms to the other's, which makes the two spins' bands the same at every k-point. None of the orders that were searched is one.", "The remaining notes are on the crystal's structure and ground state.", "The lowest calculated mixture of competing phases rests on the fitted energy of Fe, with which that metal's compounds are usually off by 0.1 eV for each of its atoms, and seldom by over 0.3. Alloys and other metal-rich compounds of Fe are left out in r²SCAN+U, and one of them might lower the mixture."]}}